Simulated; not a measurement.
{"formula": "Cs3Pm2AcTe6", "space_group": "C2/m", "property": "band gap", "method": {"name": "HSE06, without phonons or spin–orbit coupling, but for the values that name the coupling", "program": "our DFT code", "known_error": "In our tests on six semiconductors with 4f electrons in the core, HSE06's gap was narrower than the measured one, mostly an edge of absorption, by 0.35 eV on average and by up to 0.6."}, "notes": ["HSE06's band edges were sought on its k-mesh, at points where the ground state's bands lie at or near their edges, and where its own levels pointed to a narrower gap. So a place that symmetry doesn't fix is usually taken from those bands, and is only rough.", "Real 4f levels can lie within the gap, and absorb light below it.", "Coordinates of k are in the reciprocal axes of the conventional cell.", "The remaining notes are on the crystal's structure and ground state.", "Pm is calculated as trivalent, with its 4f electrons held in the core, so their moment and levels are left out. Its PAW file is pslibrary's, regenerated with an added f projector that was set by agreement with VASP.", "The ground state's values with spin–orbit coupling are our DFT code's without it, plus the changes that VASP finds in r²SCAN, since our DFT code can't add it with our PAW files that hold 4f electrons in the core."], "caution": "The crystal's structure or ground state is in some doubt; see the notes after the results.", "structure": {"cell": {"a": 8.121, "b": 14.066, "c": 9.282, "beta": 106.98}, "sites": [["Cs", "2a", 0, 0, 0], ["Cs", "4g", 0, 0.3372, 0], ["Pm", "4h", 0, 0.1671, 0.5], ["Ac", "2d", 0, 0.5, 0.5], ["Te", "4i", 0.2194, 0, 0.6974], ["Te", "8j", 0.2397, 0.3269, 0.6993]], "relaxed_in": "r²SCAN+rVV10", "starting_structure": "a calculated one from the Alexandria database"}, "values": {"band_gap_eV": 2.1, "gap_type": "indirect", "valence_top_at": "Γ", "conduction_bottom_at": "zone-boundary point k = (0, 1, 0)", "least_direct_gap_eV": 2.54, "least_direct_gap_at": "near k = (0.5, 0.34, −0.45)", "band_gap_with_spin_orbit_eV": 1.81, "least_direct_gap_with_spin_orbit_eV": 2.4}, "ground_state": {"method": "r²SCAN+rVV10", "program": "our DFT code", "energy_above_hull_meV_per_atom": 5, "band_gap_eV": 1.73, "band_gap_with_spin_orbit_eV": 1.44, "magnetic_order_without_4f_moments": "none"}, "notes_on_the_results": {"notes": ["The gap with spin–orbit coupling is HSE06's, less the 0.29 eV that the coupling takes from the gap in VASP's r²SCAN on this structure. That is only an estimate, and may be too wide, since VASP's band edges weren't searched for. The least direct gap with it is estimated in the same way. The coupling can't be added in our DFT code, since our PAW files with 4f electrons in the core are only scalar-relativistic.", "The remaining notes are on the crystal's structure and ground state.", "The ground state's band edges weren't searched for again with spin–orbit coupling, so its gap with that may be too wide."]}, "run_times": {"this_property": ["Our DFT code, HSE06 single point with band energies (12 atoms, 3×3×3 k-mesh, bands at 7 k-points): 5.0 min on 32 vCPUs (Intel Xeon)."]}}